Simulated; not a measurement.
{"formula": "RuTa2O7F", "space_group": "Cmmm", "property": "lattice thermal conductivity", "of": {"temperature_K": 300}, "method": {"name": "the phonons' Boltzmann equation with three-phonon, four-phonon and isotope scattering but none by spins, and wave-like tunnelling between branches, on forces from r²SCAN", "program": "The DFT code, phono3py 4.13 and FourPhonon 1.3, with our own scripts for the force constants", "known_error": "In our test of r²SCAN near 300 K on 44 crystals that are bonded in three dimensions, it lay typically 13% above single crystals' measured values and 50% above polycrystals', and one in ten was off by a factor of 2. None of those was a metal or a magnet, or held hydrogen."}, "notes": ["The conductivity is a mean over directions, for the perfect lattice as it is at 0 K, whether or not that survives to this temperature.", "The force constants were fitted to the forces in 60 randomly displaced supercells, with Born charges found by perturbation theory with PBEsol+U, on the crystal as relaxed in that, with a U of 3.5 eV on Ru.", "The forces are those of the antiferromagnetic state that was calculated, at 0 K. Heat that the spins carry is left out, and so is their scattering of phonons. That scattering would lower the lattice's part, above all where the spins are disordered. In our test at 300 K, MnF₂, MnO and MnTe, and NiO and Fe₂O₃ with a U, came out at 0.7 to 1.4 times their measured conductivities, but Cr₂O₃ at 3.4 times.", "The strongest bonds set the cubic forces' share, which says little of a loosely held atom.", "The carriers' medians are weighted by the heat that each mode carries, and that of the free path needn't be the product of the other two. These medians follow whichever modes still carry the heat, so more scattering can raise them.", "Branches are counted from the lowest at each wavevector.", "The phonons' mesh has 770 wavevectors, and a listed mode's share of the heat is that of all its equivalent wavevectors together. The modes nearest Γ also stand for the longer waves that the mesh misses, so their shares, and those of the lowest frequencies, depend on the mesh.", "Tunnelling between branches is in the conductivity, and is left out of the shares of the heat and of the medians.", "The crystal is taken as perfectly ordered, and any mixing of its elements on one kind of site, as in a solid solution, would usually lower the conductivity, and greatly if their masses differ widely.", "An element's sites are numbered in the order in which the structure lists them.", "The heat capacity and the diffusivity too are the vibrations' alone.", "Wavevectors q are in the reciprocal axes of the conventional cell. After ≡ comes the shortest equivalent one.", "The values leave out spin–orbit coupling.", "The remaining notes are on the crystal's structure and ground state.", "The magnetic orders were compared without spin–orbit coupling, which is strong on Ru, and can change which is lowest.", "r²SCAN can choose the wrong magnetic order, or give one to a crystal that really has none."], "caution": "The crystal's structure or ground state is in some doubt; see the notes after the results.", "structure": {"cell": {"a": 6.441, "b": 10.538, "c": 3.794}, "sites": [["Ru", "2a", 0, 0, 0], ["Ta", "4i", 0, 0.3034, 0], ["O", "2d", 0, 0, 0.5], ["O", "4j", 0, 0.3201, 0.5], ["O", "8p", 0.1873, 0.1464, 0], ["F", "2b", 0.5, 0, 0]], "relaxed_in": "r²SCAN", "starting_structure": "a calculated one, made by putting other elements into a structure from the Materials Project or the Crystallography Open Database and relaxing it with the learned potential PET-OMat"}, "values": {"conductivity_W_per_m_K": 14, "conductivity_by_axis_W_per_m_K": {"a": 12, "b": 14, "c": 17}, "isotopically_pure_conductivity_W_per_m_K": 14, "conductivity_in_100_nm_grains_W_per_m_K": 9.8, "conductivity_by_axis_within_one_100_nm_grain_W_per_m_K": {"a": 7.4, "b": 8.0, "c": 14}, "frequency_below_which_heat_is_carried_in_100_nm_grains_cm-1": {"50%": 107, "90%": 300}, "percent_of_heat_by_the_lowest_three_branches_in_100_nm_grains": 54, "lattice_thermal_diffusivity_mm2_per_s": 5.4, "isochoric_heat_capacity_MJ_per_m3_K": 2.64, "heat_carriers": {"median_free_path_nm": 29, "median_speed_km_per_s": 3.7, "median_lifetime_ps": 5.6, "percent_of_heat_capacity_that_carries_half_the_heat": 2.0}, "frequency_below_which_heat_is_carried_cm-1": {"50%": 92, "90%": 236}, "percent_of_heat_by_frequency_cm-1": {"0 to 50": 20, "50 to 100": 35, "100 to 150": 25, "150 to 200": 7, "200 to 250": 3, "250 to 300": 2, "300 to 350": 2, "over 350": 5}, "percent_of_heat_by_branch": {"1": 25, "2": 24, "3": 16, "4": 7, "5": 7, "6": 4, "7 to 33": 17}, "modes_that_carry_the_most_heat": [{"branch": 1, "at": "q = (1/7, 0, 0)", "equivalent_wavevectors": 2, "frequency_cm-1": 22, "speed_km_per_s": 2.8, "lifetime_ps": 340, "percent_of_heat": 3.2}, {"branch": 3, "at": "q = (0, 1/5, 0)", "equivalent_wavevectors": 2, "frequency_cm-1": 50, "speed_km_per_s": 7.7, "lifetime_ps": 45, "percent_of_heat": 2.5}, {"branch": 1, "at": "q = (1/7, 1/5, 0)", "equivalent_wavevectors": 4, "frequency_cm-1": 29, "speed_km_per_s": 2.7, "lifetime_ps": 150, "percent_of_heat": 2.2}, {"branch": 1, "at": "q = (0, 1/5, 0)", "equivalent_wavevectors": 2, "frequency_cm-1": 20, "speed_km_per_s": 3.0, "lifetime_ps": 250, "percent_of_heat": 2.1}, {"branch": 2, "at": "q = (0, 1/5, 1/11)", "equivalent_wavevectors": 4, "frequency_cm-1": 53, "speed_km_per_s": 6.4, "lifetime_ps": 22, "percent_of_heat": 1.9}, {"branch": 2, "at": "q = (0, 1/5, 0)", "equivalent_wavevectors": 2, "frequency_cm-1": 25, "speed_km_per_s": 3.9, "lifetime_ps": 110, "percent_of_heat": 1.5}, {"branch": 2, "at": "q = (1/7, 0, 0)", "equivalent_wavevectors": 2, "frequency_cm-1": 30, "speed_km_per_s": 4.0, "lifetime_ps": 78, "percent_of_heat": 1.4}, {"branch": 3, "at": "q = (1/7, 1/5, 0)", "equivalent_wavevectors": 4, "frequency_cm-1": 72, "speed_km_per_s": 7.0, "lifetime_ps": 14, "percent_of_heat": 1.2}], "heat_capacity_weighted_anharmonic_linewidth_percent_of_frequency": 2.1, "cubic_forces_at_classical_thermal_displacements_percent_of_harmonic": 13, "four_phonon_percent_of_heat_carrying_phonons_scattering": 8, "tunnelling_percent_of_conductivity": 4}, "ground_state": {"method": "r²SCAN", "program": "dft", "energy_above_hull_meV_per_atom": 15, "magnetic_order": "antiferromagnetic"}, "notes_on_the_results": {"notes": ["The conductivity would be 9% higher without four-phonon scattering, and 3% lower in the relaxation-time approximation.", "Our own correction for the longest sound waves, which phono3py's mesh samples poorly, gives 10% of the conductivity.", "The grains' walls are taken to scatter every phonon. The conductivity in grains includes 0.61 W/(m K) of tunnelling, which was calculated again with the walls' scattering added to the modes' widths. The values by axis within one grain include tunnelling.", "Tunnelling isn't calculated again for the mean values without four-phonon scattering and with one isotope of each element, but is held at 0.61 W/(m K).", "By the fitted force constants, the lowest optical mode at Γ is 77 cm⁻¹, moving the atoms mostly along c, with 98% of its kinetic energy on Ta; and the lowest mode of the waves that double the cell, at q = (1, 0, 1/2) ≡ (0, 1, 1/2), is 33 cm⁻¹, with 100% of its kinetic energy on O (47% on O3 and 33% on O2). Under 40 cm⁻¹ the fit can be off by tens of cm⁻¹, and can hide a weak instability. A mode can be low because its atoms are heavy, so these shares needn't show which atom is held most loosely.", "A separate calculation of its harmonic spectrum, by frozen waves, found no imaginary mode at its own wavevectors.", "The remaining notes are on the crystal's structure and ground state.", "Without a U, the gap in r²SCAN of a compound with moments on an open d shell can be several times too narrow."]}, "run_times": {"this_property": ["Drawing of randomly displaced supercells: 2 s on 4 vCPUs (Intel Xeon).", "r²SCAN single point, 66 runs (spin-polarised): from 48 s (66 atoms, 24 k-points) to 3.9 min (110 atoms, 36 k-points) on 16 vCPUs (AMD EPYC), summing to 2.1 h.", "PBEsol+U single point, 2 runs (22 atoms, spin-polarised): 12 s (45 k-points) and 24 s (144 k-points) on 4 vCPUs (AMD EPYC).", "PBEsol+U relaxation (22 atoms, 45 k-points, spin-polarised, 5 steps): 10 s on 16 vCPUs (AMD EPYC).", "PBEsol+U single point with band energies, 2 runs (22 atoms, 144 k-points, spin-polarised): 11 s (bands at 13 k-points) and 21 s (bands at 102 k-points) on 16 vCPUs (AMD EPYC).", "PBEsol+U DFPT permittivity and Born charges with their ground state (22 atoms, 96 k-points, further k-points of its own for the field's response, spin-polarised): 63 s on 16 vCPUs (AMD EPYC).", "phono3py and FourPhonon, phonon Boltzmann transport with three-phonon scattering and randomly sampled four-phonon processes, after a fit of force constants to given forces (11 atoms, 770 three-phonon q-points): 3.2 min on 16 vCPUs (Intel Xeon).", "Together these used 36 vCPU-hours."]}}